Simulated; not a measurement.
{"formula": "C4H10N8NiS2", "space_group": "C2/c", "property": "spin–orbit splittings at the band edges", "method": {"name": "r²SCAN with spin–orbit coupling", "program": "dft", "known_error": "In our tests on 11 semiconductors with no atom heavier than tellurium, r²SCAN's split-off energies were typically 5% under the measured ones (in Carrier and Wei, arXiv:cond-mat/0403409), while its gaps are usually too narrow, and its spin splittings have had only one test against measurement (Sakano et al., arXiv:1205.3005)."}, "notes": ["The bands, and so the gap, were made self-consistent with spin–orbit coupling, with no atom moved.", "The crystal has an inversion, which with time reversal keeps every level twofold, so no band's spins are split.", "Coordinates of k are in the reciprocal axes of the conventional cell.", "The remaining notes are on the crystal's structure and ground state.", "In a crystal of molecules, the gap in r²SCAN+rVV10 was typically 35 to 45% narrower than by G₀W₀ in our tests."], "structure": {"cell": {"a": 14.638, "b": 7.884, "c": 8.935, "beta": 113}, "sites": [["Ni", "4e", 0, 0.1008, 0.25], ["C", "8f", 0.1114, 0.2575, 0.0862], ["C", "8f", 0.1384, 0.047, 0.6351], ["N", "8f", 0.0522, 0.2686, 0.1632], ["N", "8f", 0.07, 0.0658, 0.693], ["N", "8f", 0.1602, 0.1081, 0.0892], ["N", "8f", 0.1901, 0.1769, 0.6085], ["H", "8f", 0.0172, 0.3833, 0.1439], ["H", "8f", 0.0661, 0.1876, 0.7283], ["H", "8f", 0.1771, 0.2966, 0.6361], ["H", "8f", 0.2118, 0.111, 0.0381], ["H", "8f", 0.2569, 0.1539, 0.6044], ["S", "8f", 0.1317, 0.4215, 0.9752]], "relaxed_in": "r²SCAN+rVV10", "starting_structure": "a measured one from the Crystallography Open Database"}, "values": {"r²SCAN_gap_without_the_coupling_eV": 2.34, "r²SCAN_gap_with_the_coupling_eV": 2.32, "valence_top_at": "zone-boundary point k = (1, 0, 0)", "conduction_bottom_at": "near k = (0.94, 0.31, −0.04)", "valence_spin_splitting_meV": 0, "valence_spin_splitting_coefficient_α_eV_Å": 0, "conduction_spin_splitting_meV": 0, "conduction_spin_splitting_coefficient_α_eV_Å": 0}, "ground_state": {"method": "r²SCAN+rVV10", "program": "dft", "energy_above_hull_meV_per_atom": 55, "magnetic_order": "none"}, "notes_on_the_results": {"notes": ["Without the coupling, neither edge is a threefold level that lies clear of the other bands, so no split-off energy is given."]}, "run_times": {"this_property": ["r²SCAN single point, 2 runs (50 atoms): 10 s (3×3×3 k-mesh) and 14 s (96 k-points) on 16 vCPUs (Intel Xeon).", "r²SCAN single point with band energies, 2 runs (50 atoms, 3×3×3 k-mesh): 14 s (bands at 14 k-points) and 29 s (bands at 65 k-points) on 16 vCPUs (Intel Xeon).", "r²SCAN+SOC single point with band energies (50 atoms, 3×3×3 k-mesh, with a search for the band edges over many further k-points): 27 s on 16 vCPUs (Intel Xeon).", "Together these used 25 vCPU-minutes."]}}